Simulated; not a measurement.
{"series": "Thermal ALD on HfN(100) from Hf(CH3O)(MeCp)2(CH3)", "what_changes": "the co-reactant", "about": "These values are gathered from the members' own records, and the series may have further members that aren't given here. A pair of members is compared in the methods that have both. The methods disagree on it if two put it in opposite orders, each by more than any stated margin, and it's otherwise too close to tell if one is within that margin. Signs are counted likewise. A percentage is null where the mean size is within the margin. Agreement between methods doesn't show that they're right.", "quantities": [{"quantity": "the width of the film's window of self-limited growth up to 400 °C, in K (25 for each temperature in it)", "methods_and_checks": ["Our own mean-field simulations of thermal ALD on one face of the film, every 25 °C from 50 to 650 °C, with rate constants from plane-wave DFT: rev-vdW-DF2's structures and vibrations, and each functional's single points. Doses are 10 Pa of the precursor for 2 s and 100 Pa of each co-reactant for 10 s. optB88-vdW is close kin to rev-vdW-DF2, and RPBE has no dispersion, which can give a molecule a false barrier to landing. The model has only the film's own surface and buries free carbon only where a quantity says so, so it can miss the decomposition that ends a real window. It assumes that by-products never return, so that an uphill cycle can run, that a dose of Si or B limits itself, and that just one layer of a compound film can react in a cycle, and mixes freely. It also assumes that H and a co-reactant's own species don't crowd the precursor's, though in DFT's layers they do. Many windows rest on that, so a note gives rev-vdW-DF2's value with shared crowding where it differs. Each cycle has its own list of steps, whose choice can change a carbon-bearing precursor's growth hundreds of times, and decide whether there is any. A full layer can jam, since a step's products need their whole size in it, which can give a false lack of growth. Growth can be very sensitive to those sizes: making one residue 7% smaller cut one cycle's a hundredfold, and giving fragments that differ only in H their own sizes, in place of one, moved some onsets by over 200 K, in several functionals alike. Growth counts as the film's where it's near its composition, the precursor doesn't go on depositing with its residues, and no one foreign solid stays favoured, with over one atom a nm² of its foreign elements on the face, through all the doses (in unlimited growth, the precursor's) of the last cycle, or of most of the last ones where they swing. One usually is after some dose, so a real film may be impure. Growth doesn't count as self-limited where a longer dose of the precursor, or of a co-reactant with Al or Zn, was found to raise the deposit steeply, to several layers. All four functionals put every checked deposition from a halide, a carbonyl or RuO4 too far uphill, by about half of its enthalpy's mean size, so a lack of growth, or etching, may be false even where they agree. This model missed our pass mark against published processes (70% of each outcome right, and temperatures within 50 K, better than guessing their median and 75% in order). So did an earlier version, whose cases guided its changes. It ran at its own doses, on flat faces, and is fitted to no case, but wasn't built blind to any. Growth counted, self-limited or not, at any temperature that the paper tried, unless one foreign solid stayed favoured. The figures are rev-vdW-DF2's. Its new cases are too few for a pass. Of 6 processes that grew the metal, it grew it in 3, but all of those are just old cases with one more dose. In 6 that grew an oxide or a nitride, it grew no metal, but nothing else either. For 7 precursors, its temperatures of decomposition were a mean 219 K from the published ones (42% of the absolute temperature; +162 K with its sign), or 120 K (23%; +40 K) if their carbon can become graphite, against 85 K for guessing their median. Many of the published ones are only upper bounds, and one is disputed. On the old cases, which are no test of the changes, it grew the metal in 19 of the 24 that did (RPBE in 4, and rev-vdW-DF2 in 2 if every adsorbate crowds every other), and wrongly in 3 of the 11 that didn't. It was off by 78 K (16%; +58 K) in 18 lowest reported temperatures of growth, against 47 K for guessing, and by 267 K (50%; +255 K) in 8 of decomposition, or 126 K (24%; +37 K) with graphite, against 86 K. Temperatures outside 50 to 650 °C count as those ends, and without graphite 9 of the 15 precursors didn't decompose below 650 °C. Most of the processes that grew the metal burn the ligands of Ru, Rh or Ir, and none confirms the model's growth from a chloride, or of a silicide or an aluminide. The model also missed our pass mark on published processes for Co, Cu, Ni, Pt, W and four nitrides, with no silicide or aluminide among them. They were listed beforehand, but the model was then changed after runs on closely related cycles, and a few weren't calculated. In rev-vdW-DF2 it grew the metal in 13 of 15 that did (7 if every adsorbate crowds every other, and 4 in RPBE), though two of those were only a Cu precursor's own decomposition. The count stayed at 13 until more of nitrogen's steps were added, which made it 14, but that came after these results had been seen, so the gain is no test. It grew the metal in just 2 of 12 more that had been set aside as poorer tests. It grew a conducting nitride in 2 of 10 that did, and only from 450 °C. Of 28 that gave an oxide, another nitride or nothing, it wrongly grew the conductor in 11 (4 with that crowding), and nothing in 14. With O₂ or O₃ as the only co-reactant, all 12 processes of Co, Cu, Ni and W really gave oxides, but it gave the metal in 7. It was off by a mean 122 K (23% of the absolute temperature; +89 K with its sign) in 11 lowest reported temperatures of growth, most of all on the nitrides, against 79 K for guessing their median. In 11 temperatures of decomposition, many only bounds and none on Cu or Ni, it was off by 264 K (51%; +264 K), or 135 K (26%; +84 K) with graphite, against 66 K. Those figures count as 650 °C the 2 that didn't grow below that, and the 7 that didn't decompose (1 with graphite)."], "members": [{"member": "(CH3)2NNH2", "note": "On a nitride the model has only some of the states through which a real cycle may run, and the metal has to lose its halogens and organic ligands before it joins the film. That can decide the outcome, so a lack of growth may be false. In rev-vdW-DF2 a deposit of another composition grows at 325 to 650 °C, which doesn't count as the film. At 325 °C the solids gain 1.3 N for each Hf. Any metal from the precursor by itself grows at this compound face's rates, though it would soon cover the face, so such growth may be false. As the precursor lands, a ligand already lets go of much of its hold on the metal, so its binding includes that, and its first barriers aren't those of the whole molecule. Whether a search finds such a form is partly chance, and can make similar precursors' binding differ by over 2 eV. The precursor's carbon has no sink in the model's main runs, so any that stays shuts the face, and limits the growth by assumption. A lack of deposition by the precursor alone, or a window's upper end, is therefore no sign that it's stable. In the other limit, if its carbon can also become graphite with no barrier, which may be too easy, the precursor alone first goes on depositing at 325 °C in rev-vdW-DF2. Only bare C atoms and chains become graphite, so any other fragments can jam the face, and delay that by over 100 K. In optB88-vdW the equations couldn't be integrated at some temperatures up to 400 °C, which count as giving no growth. Near or below the simulated amounts of NH2*, DFT's layers rebuild the face or react, so their saturation is unsure, and a real face may go on reacting.", "rev-vdW-DF2": 0.0, "r²SCAN+rVV10": 0.0, "optB88-vdW": 0.0, "RPBE": 0.0}, {"member": "(CH3)3CNH2", "note": "On a nitride the model has only some of the states through which a real cycle may run, and the metal has to lose its halogens and organic ligands before it joins the film. That can decide the outcome, so a lack of growth may be false. In rev-vdW-DF2 a deposit of another composition grows at 325 to 350 and 550 to 650 °C, which doesn't count as the film. At 325 °C the solids gain 0.059 N for each Hf. Any metal from the precursor by itself grows at this compound face's rates, though it would soon cover the face, so such growth may be false. As the precursor lands, a ligand already lets go of much of its hold on the metal, so its binding includes that, and its first barriers aren't those of the whole molecule. Whether a search finds such a form is partly chance, and can make similar precursors' binding differ by over 2 eV. The precursor's carbon has no sink in the model's main runs, so any that stays shuts the face, and limits the growth by assumption. A lack of deposition by the precursor alone, or a window's upper end, is therefore no sign that it's stable. In the other limit, if its carbon can also become graphite with no barrier, which may be too easy, the precursor alone first goes on depositing at 325 °C in rev-vdW-DF2. Only bare C atoms and chains become graphite, so any other fragments can jam the face, and delay that by over 100 K. ", "rev-vdW-DF2": 0.0, "r²SCAN+rVV10": 0.0, "optB88-vdW": 0.0, "RPBE": 0.0}, {"member": "H2 and then NH3", "note": "On a nitride the model has only some of the states through which a real cycle may run, and the metal has to lose its halogens and organic ligands before it joins the film. That can decide the outcome, so a lack of growth may be false. In rev-vdW-DF2 a deposit of another composition grows at 325 to 650 °C, which doesn't count as the film. At 325 °C the solids gain 1.3 N for each Hf. Any metal from the precursor by itself grows at this compound face's rates, though it would soon cover the face, so such growth may be false. As the precursor lands, a ligand already lets go of much of its hold on the metal, so its binding includes that, and its first barriers aren't those of the whole molecule. Whether a search finds such a form is partly chance, and can make similar precursors' binding differ by over 2 eV. The precursor's carbon has no sink in the model's main runs, so any that stays shuts the face, and limits the growth by assumption. A lack of deposition by the precursor alone, or a window's upper end, is therefore no sign that it's stable. In the other limit, if its carbon can also become graphite with no barrier, which may be too easy, the precursor alone first goes on depositing at 325 °C in rev-vdW-DF2. Only bare C atoms and chains become graphite, so any other fragments can jam the face, and delay that by over 100 K.", "rev-vdW-DF2": 0.0, "r²SCAN+rVV10": 0.0, "optB88-vdW": 0.0, "RPBE": 0.0}, {"member": "N2H4", "note": "On a nitride the model has only some of the states through which a real cycle may run, and the metal has to lose its halogens and organic ligands before it joins the film. That can decide the outcome, so a lack of growth may be false. In rev-vdW-DF2 a deposit of another composition grows at 325 to 650 °C, which doesn't count as the film. At 325 °C the solids gain 1.3 N for each Hf. Any metal from the precursor by itself grows at this compound face's rates, though it would soon cover the face, so such growth may be false. As the precursor lands, a ligand already lets go of much of its hold on the metal, so its binding includes that, and its first barriers aren't those of the whole molecule. Whether a search finds such a form is partly chance, and can make similar precursors' binding differ by over 2 eV. The precursor's carbon has no sink in the model's main runs, so any that stays shuts the face, and limits the growth by assumption. A lack of deposition by the precursor alone, or a window's upper end, is therefore no sign that it's stable. In the other limit, if its carbon can also become graphite with no barrier, which may be too easy, the precursor alone first goes on depositing at 325 °C in rev-vdW-DF2. Only bare C atoms and chains become graphite, so any other fragments can jam the face, and delay that by over 100 K. Near or below the simulated amounts of NH2*, DFT's layers rebuild the face or react, so their saturation is unsure, and a real face may go on reacting.", "rev-vdW-DF2": 0.0, "r²SCAN+rVV10": 0.0, "optB88-vdW": 0.0, "RPBE": 0.0}, {"member": "NH3", "note": "On a nitride the model has only some of the states through which a real cycle may run, and the metal has to lose its halogens and organic ligands before it joins the film. That can decide the outcome, so a lack of growth may be false. In rev-vdW-DF2 a deposit of another composition grows at 325 to 650 °C, which doesn't count as the film. At 325 °C the solids gain 1.3 N for each Hf. Any metal from the precursor by itself grows at this compound face's rates, though it would soon cover the face, so such growth may be false. As the precursor lands, a ligand already lets go of much of its hold on the metal, so its binding includes that, and its first barriers aren't those of the whole molecule. Whether a search finds such a form is partly chance, and can make similar precursors' binding differ by over 2 eV. The precursor's carbon has no sink in the model's main runs, so any that stays shuts the face, and limits the growth by assumption. A lack of deposition by the precursor alone, or a window's upper end, is therefore no sign that it's stable. In the other limit, if its carbon can also become graphite with no barrier, which may be too easy, the precursor alone first goes on depositing at 325 °C in rev-vdW-DF2. Only bare C atoms and chains become graphite, so any other fragments can jam the face, and delay that by over 100 K. Near or below the simulated amounts of NH2*, DFT's layers rebuild the face or react, so their saturation is unsure, and a real face may go on reacting.", "rev-vdW-DF2": 0.0, "r²SCAN+rVV10": 0.0, "optB88-vdW": 0.0, "RPBE": 0.0}, {"member": "NH3 and then H2", "note": "On a nitride the model has only some of the states through which a real cycle may run, and the metal has to lose its halogens and organic ligands before it joins the film. That can decide the outcome, so a lack of growth may be false. In rev-vdW-DF2 a deposit of another composition grows at 325 to 650 °C, which doesn't count as the film. At 325 °C the solids gain 1.3 N for each Hf. Any metal from the precursor by itself grows at this compound face's rates, though it would soon cover the face, so such growth may be false. As the precursor lands, a ligand already lets go of much of its hold on the metal, so its binding includes that, and its first barriers aren't those of the whole molecule. Whether a search finds such a form is partly chance, and can make similar precursors' binding differ by over 2 eV. The precursor's carbon has no sink in the model's main runs, so any that stays shuts the face, and limits the growth by assumption. A lack of deposition by the precursor alone, or a window's upper end, is therefore no sign that it's stable. In the other limit, if its carbon can also become graphite with no barrier, which may be too easy, the precursor alone first goes on depositing at 325 °C in rev-vdW-DF2. Only bare C atoms and chains become graphite, so any other fragments can jam the face, and delay that by over 100 K.", "rev-vdW-DF2": 0.0, "r²SCAN+rVV10": 0.0, "optB88-vdW": 0.0, "RPBE": 0.0}], "agreement": {"margin": 25.0, "all methods but RPBE": {"on_each_member's_sign": {"agree": 0, "disagree": 0, "too_close_to_tell": 6}, "on_each_pair's_order": {"agree": 0, "disagree": 0, "too_close_to_tell": 15}}, "all methods": {"on_each_member's_sign": {"agree": 0, "disagree": 0, "too_close_to_tell": 6}, "on_each_pair's_order": {"agree": 0, "disagree": 0, "too_close_to_tell": 15}}, "r²SCAN+rVV10 against rev-vdW-DF2": {"on_each_member's_sign": {"agree": 0, "disagree": 0, "too_close_to_tell": 6}, "on_each_pair's_order": {"agree": 0, "disagree": 0, "too_close_to_tell": 15}, "mean_difference": 0.0, "mean_absolute_difference_as_percent_of_the_mean_size": null, "mean_absolute_difference_in_changes_between_members_as_percent_of_their_mean_size": null}, "optB88-vdW against rev-vdW-DF2": {"on_each_member's_sign": {"agree": 0, "disagree": 0, "too_close_to_tell": 6}, "on_each_pair's_order": {"agree": 0, "disagree": 0, "too_close_to_tell": 15}, "mean_difference": 0.0, "mean_absolute_difference_as_percent_of_the_mean_size": null, "mean_absolute_difference_in_changes_between_members_as_percent_of_their_mean_size": null}, "RPBE against rev-vdW-DF2": {"on_each_member's_sign": {"agree": 0, "disagree": 0, "too_close_to_tell": 6}, "on_each_pair's_order": {"agree": 0, "disagree": 0, "too_close_to_tell": 15}, "mean_difference": 0.0, "mean_absolute_difference_as_percent_of_the_mean_size": null, "mean_absolute_difference_in_changes_between_members_as_percent_of_their_mean_size": null}}}]}